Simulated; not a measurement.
{"formula": "MnBrCl2", "space_group": "C2/m", "property": "magnetocrystalline anisotropy and orbital moments", "method": {"name": "r²SCAN with spin–orbit coupling, in the projected form, by second variation", "program": "dft", "known_error": "Our tests hardly cover such a crystal, and so don't give its error. r²SCAN has no unique form for spins that can tilt. On 60 random magnets with small cells, in the DFT code but with older PAW data and coarser k-meshes, the spin–orbit part in its multicollinear form, which we trust less, differed from the projected form's by a median of 21%, and had the other sign for 6. In the projected form, second variation came within 10% of self-consistent runs for 56 of the 58 of those that had both."}, "notes": ["The anisotropy is for 0 K, and includes the dipolar energy. We haven't tested the orbital moments against measurements.", "The remaining notes are on the crystal's structure and ground state.", "In our tests on five chlorides and bromides, the gap in r²SCAN with a U was up to 1.5 eV too narrow.", "r²SCAN+U+rVV10 can choose the wrong magnetic order, or give one to a crystal that really has none."], "caution": "Some of these results are doubtful; see the notes after them.", "structure": {"cell": {"a": 6.398, "b": 10.441, "c": 6.03, "beta": 97.39}, "sites": [["Mn", "4g", 0, 0.1746, 0], ["Br", "4i", 0.1615, 0, 0.2461], ["Cl", "8j", 0.178, 0.3233, 0.228]], "relaxed_in": "r²SCAN+U+rVV10 (U = 1.7 eV on Mn)", "starting_structure": "a calculated one, made by putting other elements into a structure from the Materials Project or the Crystallography Open Database and relaxing it with the learned potential PET-OMat"}, "values": {"anisotropy_constant_MJ_per_m3": 0.27, "anisotropy_energy_meV_per_magnetic_atom": 0.17, "easy_axis": "[−0.94 0 1]", "hard_axis": "b", "direction_is_clear_of_the_known_error": null, "orbital_moments_μB": {"spins along [−0.94 0 1]": {"Mn": 0.008}, "spins along [0.94 0 1]": {"Mn": 0.013}}}, "ground_state": {"method": "r²SCAN+U+rVV10", "program": "dft", "energy_above_hull_meV_per_atom": 99, "magnetic_order": "antiferromagnetic"}, "notes_on_the_results": {"notes": ["In the calculated order, spins are opposed in all of the Mn–Mn pairs at 3.57 Å and in all at 3.65 Å. The real crystal's pattern can be another.", "These values may be far off, even in sign, since it is an insulator whose Mn has 4 of one spin's d orbitals, and none of the other's, over 80% full.", "Spin–orbit coupling is added to the collinear state by second variation. In r²SCAN the spin moments within atomic spheres are Mn ±3.64, Cl ±0.05 μB. This calculation leaves out the U, so its moments and gap differ from the ground state's. Without spin–orbit coupling, and on a rough k-mesh, the gap is about 0.9 eV.", "The easiest direction comes out as [−0.94 0 1]. Spins along [0.94 0 1] cost 0.169 meV per magnetic atom more, and along b, the hardest, 0.307. The barrier between the first two is K = 0.271 MJ/m³, to within about 0.007 from the k-points and their smearing. In our tests on insulators semilocal functionals have missed by as much as this K, so which direction is easiest is in some doubt.", "In meV per magnetic atom, the energy along [0.94 0 1] less that along [−0.94 0 1] is made of +0.166 from spin–orbit coupling in second variation and +0.003 from the dipolar fields between the atoms (without a sample's shape). Half the change in each element's spin–orbit energy is Mn +0.367, Br −0.188, Cl −0.002. That splits what two elements cause together equally between them, and would add up to the first part if second order were exact.", "Orbital moments are means over a site's atoms, projected on orthogonalised (Löwdin) atomic orbitals, in second variation, and positive where parallel to the atom's spin.", "The dipolar part is summed over the spin density of the run without spin–orbit coupling. It leaves out each atom's field on itself, taking an atom to be all the points that lie nearest to it. With touching spheres as the atoms, it would be +0.008 meV per magnetic atom, in place of +0.003.", "In its projected form, r²SCAN sees the spin density only along the direction that is being tested, so a tilt of the spins away from that direction has no exchange field.", "The finest k-mesh has 640 points, with a smearing of 0.05 eV. The directions are compared by their free energies at that smearing. The PAW data and the cutoff, of 528 eV, are the defaults of the DFT code."]}, "run_times": {"this_property": ["r²SCAN single point (8 atoms, 80 k-points, spin-polarised): 22 s on 4 vCPUs (Intel Xeon).", "NumPy and SciPy, dipolar sum over the spin density: 7 s on 4 vCPUs (Intel Xeon).", "r²SCAN single point with force-theorem magnetic anisotropy, continued from the converged state (8 atoms, 80 k-points, 640-point k-mesh for the non-self-consistent bands, spin-polarised): 2.4 min on 4 vCPUs (Intel Xeon).", "Together these used 11 vCPU-minutes."]}}